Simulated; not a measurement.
{"formula": "AmAu4", "space_group": "I4/mmm", "property": "relaxed structure and formation energy", "method": {"name": "r²SCAN", "program": "dft", "known_error": "On compounds of Pa to Cm in our tests, with or without rVV10, it missed over 50 measured formation enthalpies by 0.07 to 0.08 eV per atom and 147 volumes by 2.2% on average."}, "notes": ["DFT took every step of the relaxation. No distortion of lower symmetry was looked for, except any that an order of spins or orbitals brings, so the crystal may be unstable against one.", "The values with spin–orbit coupling rest on a further run, with no atom moved and the spins started along c. All the others leave it out. With Pa to Cm we haven't tested the coupling's effect on the formation energy against measurement, and it can differ much between functionals and between programs.", "The hull is built from a list of measured and predicted phases of these elements, in the same method. Most of those were relaxed by a learned potential and then loosely by DFT, which in a few left the potential's cell as it was.", "In our tests the cohesive energies of 22 transition metals missed by 0.4 eV per atom on average, and a compound carries its elements' errors in proportion.", "In our tests the cohesive energies of Th to Cm missed by up to 1 eV per atom.", "The density takes Am's mass number as 243.", "The states at the Fermi level are averaged over about 0.1 eV.", "Nearly all the compounds of Am from which the hull is built are copies of like elements' compounds, so a missing competing phase is likelier than usual.", "A partly filled 5f shell has several states in r²SCAN, and a calculation can end in one that is up to 0.1 eV per atom above the lowest, with another gap and another ranking of the magnetic orders. In our tests, r²SCAN's volumes for metals with moments on americium ran from 4 to 15% too large. In our tests against measurement, r²SCAN bound trivalent americium too weakly, by about 0.8 eV for each Am atom, and tetravalent by 0.4. So it can make americium divalent where it really isn't.", "The moments on americium are the spins alone, without the orbital moment. In trivalent americium, the usual kind, the orbital moment cancels the spin, so americium may really have no moment.", "Americium has no stable isotope, so this crystal is radioactive.", "DFT can miss strong correlation in the 5f bands of americium, so the real states at the Fermi level may be quite different.", "r²SCAN can give a metal moments that are too large, or that the real one lacks, and can choose the wrong order."], "caution": "Some of these results are doubtful; see the notes after them.", "values": {"formation_energy_eV_per_atom": -0.466, "energy_above_hull_meV_per_atom": 40, "cohesive_energy_eV_per_atom": 3.66, "band_gap_eV": 0.0, "states_at_fermi_level_per_eV_per_atom": 0.49, "unenhanced_sommerfeld_coefficient_mJ_per_K2_per_mol_of_atoms": 1.15, "density_g_per_cm3": 16.14, "volume_Å3_per_atom": 21.21, "magnetic_order": "antiferromagnetic", "kind_of_order_is_decided_in_this_method": true, "net_moment_μB_per_formula_unit": 0.0, "formation_energy_with_spin_orbit_eV_per_atom": -0.463, "band_gap_with_spin_orbit_eV": 0.0, "states_at_fermi_level_with_spin_orbit_per_eV_per_atom": 0.86, "dimensions_of_bonding": 3, "is_polar": false, "nearest_neighbours_Å": {"Au–Au": 2.66, "Am–Au": 3.13}, "neighbours": {"Am": "16 Au (8 at 3.13 and 8 at 3.55 Å)", "Au": "7 Au (1 at 2.66, 2 at 2.78 and 4 at 3.08 Å) and 4 Am (2 at 3.13 and 2 at 3.55 Å)"}, "lowest_mixture_of_other_formulas": [{"formula": "Am14Au51", "space_group": "P-6", "share_of_atoms": 0.788, "formation_energy_eV_per_atom": -0.542, "structure_is_by_analogy": true}, {"formula": "AmAu6", "space_group": "C2/c", "share_of_atoms": 0.212, "formation_energy_eV_per_atom": -0.375, "structure_is_by_analogy": true}], "energy_above_that_mixture_meV_per_atom": 40}, "structure": {"cell": {"a": 6.59, "c": 4.884}, "sites": [["Am", "2a", 0, 0, 0], ["Au", "8j", 0.2017, 0.5, 0]], "relaxed_in": "r²SCAN", "before_relaxation": {"source": "a guess, made by putting other elements into another crystal's structure, with its cell estimated from like compounds, by learned potentials and a fit to DFT's volumes", "space_group": "I4/mmm", "cell": {"a": 6.619, "c": 4.885}, "sites": [["Am", "2a", 0, 0, 0], ["Au", "8j", 0.2021, 0.5, 0]]}}, "notes_on_the_results": {"notes": ["The formation energy is relative to distorted double hcp Am (antiferromagnetic in r²SCAN, unlike the real metal) and fcc Au.", "No other structure of this formula was found to lie lower.", "The relaxed crystal is itself among the listed phases, one built by analogy with a form of HoAu₄.", "In its magnetic order, a distortion strains the crystal by up to 0.4% and shifts atoms by up to 0.01 Å, which is averaged out in the structure that is given.", "Spin–orbit coupling's change in the states at the Fermi level is so large that it may come from a sharp peak in the density of states, and is then unreliable."]}, "run_times": {"relaxation_and_ground_state": ["r²SCAN single point, 8 runs (spin-polarised): from 20 s (5 atoms, 96 k-points) to 60 s (5 atoms, 864 k-points) on 4 vCPUs (Intel Xeon), summing to 4.7 min.", "r²SCAN single point, 5 runs (spin-polarised): from 18 s (10 atoms, 180 k-points, light settings) to 44 s (10 atoms, 432 k-points) on 16 vCPUs (Intel Xeon), summing to 2.3 min.", "r²SCAN relaxation (5 atoms, 320 k-points, spin-polarised, 7 steps): 2.2 min on 4 vCPUs (Intel Xeon).", "r²SCAN relaxation, 2 runs (spin-polarised): 93 s (5 atoms, 864 k-points, 4 steps) and 2.4 min (10 atoms, 432 k-points, 5 steps) on 16 vCPUs (Intel Xeon).", "r²SCAN single point with band energies (10 atoms, 432 k-points, bands at 282 k-points, spin-polarised): 89 s on 16 vCPUs (Intel Xeon).", "r²SCAN single point with density of states (10 atoms, 108 k-points, 864-point k-mesh for the density of states, spin-polarised): 18 s on 16 vCPUs (AMD EPYC).", "r²SCAN+SOC single point with density of states (10 atoms, 108 k-points, 864-point k-mesh for the density of states): 9.2 min on 16 vCPUs (Intel Xeon).", "Together these used 5.1 vCPU-hours."]}}